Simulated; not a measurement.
{"material": "amorphous Si₂₃Ge₁₄Se₆₃", "family": "selector and phase-change alloys", "design": {"base": "Se", "second": "Ge", "second_percent": 14, "third": "Si", "third_percent": 23, "fourth": null, "fourth_percent": 0}, "nominal_atomic_percent": {"Ge": 14.0, "Se": 63.0, "Si": 23.0}, "method": "One cell of this glass, which learned potentials quenched from the melt and DFT then relaxed. One cell's values scatter about the glass's. The melts were cooled under a load, which was chosen to bring six trial glasses near their measured densities. So fast a quench leaves more disorder than a real glass has, and the composition may really crystallise or unmix. VASP then calculated the cells in r²SCAN+rVV10 at one k-point, without spin. A cell counts as relaxed if no force is over 0.15 eV/Å. A learned potential proposes how the ions follow a strain or a field, and directions in which it slides are pinned. That can leave one cell's modulus a fifth too high. The moduli are Voigt's averages, an upper bound. Neighbours are counted within 0.4 Å of the sum of their covalent radii but not across four-membered rings, and their means are over the atoms. The mean bond length averages each kind of bond's median. The formation energy is from the elements' crystals and molecules, whose runs had their own cutoff and k-meshes, with no correction. The electrons' responses are plain r²SCAN's. The spectrum is of independent electrons on a finer mesh, with the empty bands raised by HSE06's shift. Tauc's line is fitted where α is 100,000 to 400,000 per cm. The index is at 1550 nm, from that spectrum alone. The index leaves out the defects' absorption, below the Tauc gap or under 0.25 eV in r²SCAN. A nearly gapless cell's index can be a fifth from the others'.", "check_against_measurements": {"summary": "Against measurements on chalcogenide films and glasses, this method's mean error, and its root-mean-square error in a change, were: density 3% low and 4% (32 cases, and 1 with no value); Young's modulus 14% low and 20% (32 cases); index 7% high and 11% (18 cases); dielectric constant κ 4% high and 24% (8 cases, and 2 with no value); Tauc gap 22% low and 29% (27 cases). Over amorphous materials of all sorts, they were 1% high and 2% for 50 bond lengths, and 1% high and 13% for 53 coordination numbers. Between like materials the Tauc gap did no better than predicting no change. There were too few cases to judge dielectric constant κ. No formation energy or thermal conductivity was compared.", "properties": {"density": {"bar": "met", "least_change_taken_as_resolved": "10%"}, "Young's modulus": {"bar": "missed, with an error in a change of 20%, against a bar of 13% and 44% for predicting no change", "least_change_taken_as_resolved": "22%"}, "refractive index": {"bar": "missed, with an error in a change of 11%, against a bar of 3.5% and 22% for predicting no change", "least_change_taken_as_resolved": "13%"}, "mean bond length": {"bar": "missed, with an error in a change of 2.7% among films, against a bar of 2% and 22% for predicting no change", "least_change_taken_as_resolved": "4%"}, "mean coordination number": {"bar": "missed, with an error in a change of 13% (15% among films), against a bar of 10% and 69% for predicting no change", "least_change_taken_as_resolved": "17%"}}, "failed": {"Tauc gap, between like materials": "an error in a change of 29%, against a bar of 9% and 24% for predicting no change"}}, "atoms_in_the_cell": {"Ge": 14, "Se": 63, "Si": 23}, "density_g_per_cm3": 3.453, "youngs_modulus_gpa": 10.574, "mean_coordination": 2.7, "mean_bond_length_angstrom": 2.341, "formation_energy_ev_per_atom": -0.312, "static_dielectric_constant": 7.126, "refractive_index": 2.227, "tauc_gap_ev": 2.173, "bulk_modulus_gpa": 8.999, "shear_modulus_gpa": 4.054, "electronic_dielectric_constant": 4.9, "hse06_gap_between_levels_at_gamma_ev": 1.623, "failures": [], "structure_from_the_learned_potential": {"cubic_cell_side_angstrom": 14.504, "positions_angstrom": {"Ge": [[1.761, 5.512, 11.612], [0.555, 0.096, 14.412], [11.709, 6.484, 1.421], [9.732, 8.145, 10.871], [9.41, 7.443, 0.751], [9.408, 0.108, 13.153], [2.972, 13.026, 12.579], [8.489, 4.278, 11.194], [14.033, 0.212, 9.257], [1.133, 12.656, 8.562], [12.701, 2.773, 7.211], [10.97, 1.342, 10.027], [3.441, 4.102, 13.607], [12.385, 13.124, 12.216]], "Se": [[8.582, 13.919, 11.027], [11.85, 4.463, 2.751], [2.679, 3.344, 11.487], [5.787, 11.077, 1.493], [5.582, 13.595, 13.364], [10.524, 4.584, 9.767], [8.166, 1.865, 14.116], [7.312, 3.075, 9.365], [11.994, 13.456, 9.669], [2.438, 7.152, 10.05], [5.474, 11.415, 6.329], [6.097, 7.775, 14.216], [0.142, 6.065, 7.337], [7.063, 6.528, 6.973], [9.826, 8.307, 8.522], [9.653, 1.086, 3.146], [1.591, 2.853, 7.582], [0.213, 13.954, 12.11], [2.735, 2.784, 0.962], [11.587, 9.92, 0.465], [13.239, 13.806, 1.271], [11.089, 7.002, 12.398], [0.213, 8.582, 4.621], [3.338, 8.189, 2.195], [10.418, 10.354, 11.497], [0.884, 10.607, 1.114], [13.993, 7.179, 1.407], [11.581, 0.927, 12.827], [0.522, 2.476, 0.309], [5.935, 9.172, 9.298], [1.26, 12.404, 4.069], [8.543, 11.77, 8.012], [7.641, 6.877, 10.957], [6.359, 0.155, 2.428], [3.449, 10.545, 12.949], [13.584, 0.336, 6.629], [14.071, 9.207, 12.642], [10.332, 1.757, 7.318], [2.697, 13.7, 7.09], [5.187, 4.799, 2.161], [5.36, 12.732, 9.802], [4.583, 4.139, 5.997], [10.33, 7.696, 3.238], [2.357, 6.202, 13.765], [13.807, 11.295, 7.097], [2.355, 10.6, 9.13], [8.389, 4.485, 4.403], [12.502, 11.206, 3.613], [11.013, 5.929, 6.249], [13.168, 2.496, 9.712], [7.126, 0.327, 6.115], [9.202, 13.04, 0.398], [1.66, 5.185, 4.351], [6.605, 8.06, 3.457], [7.2, 10.647, 12.526], [3.449, 7.852, 6.553], [13.963, 5.491, 11.082], [8.608, 12.201, 4.279], [13.456, 8.753, 9.466], [2.594, 13.668, 0.48], [2.037, 1.506, 4.37], [8.605, 5.129, 0.765], [5.779, 4.258, 13.194]], "Si": [[7.638, 7.733, 8.772], [4.743, 6.741, 3.275], [11.821, 9.161, 12.827], [1.317, 0.88, 6.455], [6.371, 11.209, 8.403], [7.945, 14.391, 4.045], [10.383, 5.558, 4.08], [14.344, 10.82, 4.903], [5.373, 11.291, 13.759], [6.773, 12.678, 11.613], [5.455, 8.838, 1.643], [8.884, 5.126, 6.538], [2.467, 3.407, 5.542], [14.22, 12.097, 2.381], [8.355, 0.445, 1.361], [13.766, 9.211, 0.414], [1.167, 7.98, 6.611], [0.238, 6.864, 9.479], [9.194, 3.55, 8.237], [7.438, 12.562, 6.172], [3.629, 6.046, 5.168], [6.426, 5.599, 0.419], [0.569, 9.641, 8.149]]}}, "structure_relaxed_by_dft": {"cubic_cell_side_angstrom": 14.725, "positions_angstrom": {"Ge": [[1.766, 5.685, 11.818], [0.64, 14.656, 14.668], [11.775, 6.716, 1.481], [9.859, 8.347, 11.001], [9.481, 7.54, 0.701], [9.56, 0.0, 13.327], [3.067, 13.127, 12.813], [8.9, 4.424, 11.285], [14.506, 0.242, 9.712], [0.992, 12.918, 8.528], [13.048, 2.805, 7.639], [11.214, 1.268, 10.279], [3.449, 4.18, 13.83], [12.515, 13.148, 12.356]], "Se": [[8.741, 14.011, 11.196], [11.941, 4.666, 2.774], [2.697, 3.508, 11.675], [5.902, 11.188, 1.453], [5.688, 13.698, 13.496], [10.831, 4.806, 9.757], [8.343, 1.835, 14.208], [7.68, 3.109, 9.58], [12.365, 13.683, 9.834], [2.413, 7.401, 10.319], [5.533, 11.708, 6.431], [6.108, 7.857, 14.445], [0.178, 6.166, 7.568], [7.269, 6.573, 7.093], [9.984, 8.502, 8.645], [9.687, 1.116, 3.073], [1.712, 3.004, 7.808], [0.21, 13.816, 12.451], [2.652, 2.833, 0.925], [11.718, 10.062, 0.426], [13.641, 14.011, 1.488], [11.2, 7.172, 12.541], [0.154, 8.527, 4.701], [3.358, 8.389, 2.228], [10.602, 10.547, 11.635], [0.866, 10.763, 0.968], [14.08, 7.356, 1.411], [11.789, 0.722, 13.091], [0.528, 2.343, 0.112], [6.119, 9.327, 9.298], [1.276, 12.32, 4.173], [8.68, 11.993, 7.971], [7.802, 7.038, 11.058], [6.406, 0.192, 2.344], [3.557, 10.663, 13.139], [13.965, 0.409, 7.004], [14.207, 9.342, 12.805], [10.658, 1.769, 7.552], [2.781, 14.026, 7.341], [5.103, 4.958, 2.197], [5.532, 12.825, 9.935], [4.626, 4.34, 6.118], [10.347, 7.867, 3.276], [2.38, 6.3, 13.999], [13.801, 11.3, 7.034], [2.22, 10.838, 9.11], [8.532, 4.584, 4.489], [12.743, 11.186, 3.508], [11.175, 6.056, 6.292], [13.399, 2.473, 10.151], [7.245, 0.376, 6.078], [9.242, 13.217, 0.385], [1.667, 5.292, 4.505], [6.624, 8.179, 3.479], [7.327, 10.733, 12.711], [3.402, 8.031, 6.662], [14.186, 5.644, 11.268], [8.583, 12.425, 4.228], [13.64, 8.916, 9.601], [2.731, 13.815, 0.504], [2.096, 1.624, 4.602], [8.609, 5.238, 0.789], [5.811, 4.3, 13.492]], "Si": [[7.824, 7.846, 8.86], [4.714, 6.914, 3.341], [11.953, 9.318, 12.995], [1.441, 1.005, 6.716], [6.535, 11.38, 8.444], [7.983, 14.637, 3.984], [10.484, 5.737, 4.134], [14.484, 10.772, 4.921], [5.498, 11.396, 13.935], [6.92, 12.761, 11.763], [5.494, 8.961, 1.647], [9.085, 5.166, 6.635], [2.517, 3.551, 5.73], [14.517, 12.147, 2.422], [8.413, 0.451, 1.281], [13.909, 9.374, 0.362], [1.108, 8.081, 6.726], [0.236, 7.05, 9.684], [9.506, 3.606, 8.343], [7.513, 12.815, 6.178], [3.625, 6.223, 5.271], [6.419, 5.691, 0.471], [0.445, 9.818, 8.177]]}}, "run_times": ["melt and quench on a learned NEP in LAMMPS, and an anneal on PET-MAD-S 1.6, 6 runs (100 atoms): 1,162 to 1,249 s each on 4 vCPUs (AMD EPYC).", "r²SCAN+rVV10 relaxation in VASP, 6 runs (100 atoms): 331 to 1,472 s each on 16 vCPUs (AMD EPYC, Intel Xeon).", "r²SCAN response to a field in VASP, 4 runs (100 atoms): 963 to 2,279 s each on 16 vCPUs (AMD EPYC, Intel Xeon).", "r²SCAN+rVV10 force constants in VASP, 4 runs (100 atoms): 412 to 561 s each on 16 vCPUs (AMD EPYC, Intel Xeon).", "r²SCAN+rVV10 elastic constants in VASP, 6 runs (100 atoms): 902 to 1,136 s each on 16 vCPUs (AMD EPYC, Intel Xeon).", "HSE06 levels in VASP, 4 runs (100 atoms): 130 to 223 s each on 16 vCPUs (AMD EPYC, Intel Xeon).", "r²SCAN optical spectrum in VASP, 4 runs (100 atoms): 317 to 668 s each on 16 vCPUs (AMD EPYC, Intel Xeon)."]}